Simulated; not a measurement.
{"formula": "ZnSnO3", "space_group": "R-3", "property": "Seebeck coefficient against doping and temperature", "of": {"carriers": "holes"}, "method": {"name": "Boltzmann equation at a constant relaxation time, on HSE06's bands with spin–orbit coupling, as our own script fitted them to its levels and r²SCAN's", "program": "The DFT code and BoltzTraP2 26.3.1"}, "notes": ["BoltzTraP2 interpolated the bands from 317 k-points that symmetry leaves distinct, and misses further points near the edges by about 2 meV.", "Each mass is that of one parabolic band with as many holes and the same conductivity or Seebeck coefficient.", "The values without an axis are for grains of all orientations side by side.", "While one sign of carrier conducts, the coefficient depends on how the relaxation time changes with energy, and not on its length. The second set of values has scattering in proportion to the density of states, which in doped crystals missed measurements by more, nearly always falling short, and sometimes had the wrong sign.", "Doping only moves the Fermi level in the static crystal's bands, which is crude at 10²¹ per cm³. Phonon drag and polarons are left out, and whether the crystal can be so doped or so heated isn't calculated.", "The remaining notes are on the crystal's structure and ground state.", "A real form can lie above another if it is made at high pressure or temperature. DFT can also misrank two forms, as r²SCAN puts rutile above anatase, and hcp Co above bcc.", "The gap of an oxide of Zn, Cd, In or tetravalent Sn in r²SCAN is often half the real one."], "caution": "Some of these results are doubtful; see the notes after them.", "structure": {"cell": {"a": 5.3, "c": 14.058}, "sites": [["Zn", "6c", 0, 0, 0.1351], ["Sn", "6c", 0, 0, 0.3503], ["O", "18f", 0.0074, 0.3061, 0.2519]], "relaxed_in": "r²SCAN", "starting_structure": "a calculated one from the Materials Project"}, "values": {"net_doping_per_cm3": [1e+18, 1e+19, 1e+20, 1e+21], "seebeck_coefficient_microvolt_per_K": {"300 K": [804, 606, 408, 214], "600 K": [872, 674, 476, 279], "900 K": [906, 708, 510, 312]}, "seebeck_coefficient_with_scattering_by_density_of_states_microvolt_per_K": {"300 K": [752, 554, 357, 170], "600 K": [845, 647, 449, 254], "900 K": [893, 695, 497, 300]}, "seebeck_coefficient_by_axis_microvolt_per_K": {"a": {"300 K": [803, 604, 407, 215], "600 K": [876, 677, 479, 282], "900 K": [914, 716, 517, 320]}, "c": {"300 K": [805, 606, 408, 214], "600 K": [870, 672, 473, 276], "900 K": [899, 701, 503, 304]}}, "conductivity_over_relaxation_time_1e18_per_ohm_m_s": {"300 K": [0.0077, 0.077, 0.76, 7.2], "600 K": [0.0057, 0.057, 0.57, 5.5], "900 K": [0.0047, 0.047, 0.46, 4.5]}, "conductivity_over_relaxation_time_by_axis_1e18_per_ohm_m_s": {"a": {"300 K": [0.0053, 0.053, 0.53, 5.0], "600 K": [0.004, 0.04, 0.4, 3.9], "900 K": [0.0033, 0.033, 0.33, 3.3]}, "c": {"300 K": [0.012, 0.12, 1.2, 12], "600 K": [0.0092, 0.092, 0.91, 8.9], "900 K": [0.0073, 0.073, 0.73, 7.1]}}, "fermi_level_below_the_valence_band_top_eV": {"300 K": [-0.18, -0.12, -0.06, 0.0], "600 K": [-0.42, -0.3, -0.18, -0.06], "900 K": [-0.68, -0.5, -0.32, -0.14]}, "conductivity_mass_in_electron_masses": {"300 K": [3.7, 3.7, 3.7, 3.9], "600 K": [4.9, 4.9, 5.0, 5.1], "900 K": [6.1, 6.1, 6.1, 6.2]}, "seebeck_mass_in_electron_masses": {"300 K": [11, 11, 11, 11], "600 K": [9.4, 9.4, 9.4, 9.2], "900 K": [8.1, 8.2, 8.2, 8.0]}, "highest_power_factor_over_relaxation_time_1e10_W_per_m_K2_s": {"300 K": 33, "600 K": 43, "900 K": 44}, "doping_at_that_power_factor_per_cm3": {"300 K": 1e+21, "600 K": 1e+21, "900 K": 1e+21}, "seebeck_coefficient_at_that_power_factor_microvolt_per_K": {"300 K": 214, "600 K": 279, "900 K": 312}, "gap_of_these_bands_eV": 3.36}, "ground_state": {"method": "r²SCAN", "program": "dft", "energy_above_hull_meV_per_atom": 55, "magnetic_order": "none"}, "notes_on_the_results": {"notes": ["The bands are r²SCAN's, corrected by a fit to HSE06's own levels at 42 k-points. Near the edges the fit misses a point that is left out of it by about 6 meV, on average.", "The bands have a gap of 3.36 eV, against a gap of 2.21 eV in r²SCAN with spin–orbit coupling.", "Within 0.3 eV of their top, the valence bands have maxima at a point near k = (0.3, −0.13, 0.25) (6 valleys), at a point near k = (0, 0, 0.43) (2 valleys, 0.06 eV lower) and at the zone-boundary point k = (0, 0.5, 1) (3 valleys, 0.15 eV lower). Here k is in the reciprocal axes of the conventional cell. Valleys with a barrier of under 15 meV between them count as one.", "The highest power factor is sought among the dopings of 10¹⁷ to 10²¹ per cm³ that give the coefficient the carriers' own sign, and leave the Fermi level within 0.5 eV of the gap. At 300, 600 and 900 K it is still rising at one of those limits.", "The remaining notes are on the crystal's structure and ground state.", "Another structure of this formula, one from the Materials Project in space group R3c, lies 23 meV per atom below the crystal."], "on_the_method": {"known_error": "In our only tests with gaps over 1 eV in r²SCAN, on three oxides and TiCoSb, whose gaps reach 2.2 eV, it fell short of all 14 measured coefficients, typically by a third."}}, "run_times": {"this_property": ["r²SCAN+SOC single point with band energies, 6 runs (10 atoms, 98 k-points): from 7 s (bands at 13 k-points) to 19 s (bands at 60 k-points) on 16 vCPUs (AMD EPYC), summing to 78 s.", "r²SCAN+SOC single point with band energies (10 atoms, 98 k-points, bands at 4 k-points): 15 s on 4 vCPUs (AMD EPYC).", "Gaussian-process model of a hybrid's correction to the bands, 3 runs: 2 to 3 s each on 4 vCPUs (AMD EPYC), summing to 8 s.", "HSE06+SOC single point with band energies, 2 runs (10 atoms, 50 k-points, light settings): 64 s (bands at 18 k-points) and 77 s (bands at 14 k-points) on 16 vCPUs (AMD EPYC).", "BoltzTraP2, band interpolation and Boltzmann transport (10 atoms, 10 bands, 317 irreducible k-points): 6 s on 4 vCPUs (AMD EPYC).", "BoltzTraP2, band interpolation and search for valleys (10 atoms, 10 bands, 317 irreducible k-points): 4 s on 4 vCPUs (AMD EPYC).", "Together these used 61 vCPU-minutes."]}}